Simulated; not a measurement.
{"formula": "C34H24Cl2O6", "space_group": "P-1", "property": "spin–orbit splittings at the band edges", "method": {"name": "r²SCAN with spin–orbit coupling", "program": "dft", "known_error": "In our tests on 11 semiconductors with no atom heavier than tellurium, r²SCAN's split-off energies were typically 5% under the measured ones (in Carrier and Wei, arXiv:cond-mat/0403409), while its gaps are usually too narrow, and its spin splittings have had only one test against measurement (Sakano et al., arXiv:1205.3005)."}, "notes": ["The bands, and so the gap, were made self-consistent with spin–orbit coupling, with no atom moved.", "The crystal has an inversion, which with time reversal keeps every level twofold, so no band's spins are split.", "Coordinates of k are in the reciprocal axes of the conventional cell.", "The remaining notes are on the crystal's structure and ground state.", "In a crystal of molecules, the gap in r²SCAN+rVV10 was typically 35 to 45% narrower than by G₀W₀ in our tests."], "values": {"r²SCAN_gap_without_the_coupling_eV": 2.6, "r²SCAN_gap_with_the_coupling_eV": 2.6, "valence_top_at": "zone-boundary point k = (0.5, 0.5, 0.5)", "conduction_bottom_at": "zone-boundary point k = (0, 0.5, 0.5)", "valence_spin_splitting_meV": 0, "valence_spin_splitting_coefficient_α_eV_Å": 0, "conduction_spin_splitting_meV": 0, "conduction_spin_splitting_coefficient_α_eV_Å": 0}, "structure": {"cell": {"a": 5.165, "b": 9.082, "c": 13.818, "alpha": 88.14, "beta": 82.14, "gamma": 88.83}, "sites": [["C", "2i", 0.0185, 0.2038, 0.3916], ["C", "2i", 0.0406, 0.1495, 0.2922], ["C", "2i", 0.0371, 0.6934, 0.4181], ["C", "2i", 0.1475, 0.1971, 0.5519], ["C", "2i", 0.1455, 0.0044, 0.9812], ["C", "2i", 0.1429, 0.7826, 0.7673], ["C", "2i", 0.1607, 0.684, 0.5788], ["C", "2i", 0.1762, 0.1451, 0.4584], ["C", "2i", 0.1917, 0.6335, 0.4837], ["C", "2i", 0.2069, 0.972, 0.8742], ["C", "2i", 0.2297, 0.612, 0.1041], ["C", "2i", 0.2466, 0.4619, 0.0866], ["C", "2i", 0.302, 0.667, 0.7343], ["C", "2i", 0.3664, 0.6696, 0.1739], ["C", "2i", 0.3998, 0.3688, 0.1375], ["C", "2i", 0.4637, 0.5745, 0.7916], ["C", "2i", 0.4826, 0.4233, 0.774], ["H", "2i", 0.0595, 0.6561, 0.3437], ["H", "2i", 0.0964, 0.0459, 0.8304], ["H", "2i", 0.1118, 0.6841, 0.063], ["H", "2i", 0.1394, 0.416, 0.0329], ["H", "2i", 0.2152, 0.1152, 0.9914], ["H", "2i", 0.2565, 0.9288, 0.0241], ["H", "2i", 0.3157, 0.0586, 0.4353], ["H", "2i", 0.3335, 0.5472, 0.4619], ["H", "2i", 0.353, 0.7864, 0.1891], ["H", "2i", 0.4156, 0.9811, 0.8477], ["H", "2i", 0.3776, 0.3784, 0.7195], ["H", "2i", 0.4071, 0.2519, 0.1245], ["O", "2i", 0.1315, 0.8214, 0.8618], ["O", "2i", 0.2056, 0.0558, 0.2612], ["O", "2i", 0.3098, 0.6178, 0.6419], ["Cl", "2i", 0.3422, 0.1232, 0.6346]], "relaxed_in": "r²SCAN+rVV10", "starting_structure": "a measured one from the Crystallography Open Database"}, "ground_state": {"method": "r²SCAN+rVV10", "program": "dft", "energy_above_hull_meV_per_atom": 249, "magnetic_order": "none"}, "notes_on_the_results": {"notes": ["Without the coupling, neither edge is a threefold level that lies clear of the other bands, so no split-off energy is given.", "The remaining notes are on the crystal's structure and ground state.", "Its volume ends 6% smaller than in the measured structure from which it began. The calculation leaves out thermal and zero-point expansion."]}, "run_times": {"this_property": ["r²SCAN single point, 2 runs (66 atoms): 14 s (16 k-points) and 15 s (64 k-points) on 16 vCPUs.", "r²SCAN single point with band energies, 2 runs (66 atoms, 16 k-points): 19 s (bands at 80 k-points) and 40 s (bands at 45 k-points) on 16 vCPUs.", "r²SCAN+SOC single point with band energies (66 atoms, 16 k-points, with a search for the band edges over many further k-points): 22 s on 16 vCPUs (Intel Xeon).", "Together these used 29 vCPU-minutes."]}}